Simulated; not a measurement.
{"formula": "Pd3BiSb", "space_group": "C2/m", "property": "Bader charges", "method": {"name": "r²SCAN, with Bader's analysis of the density", "program": "our DFT code", "known_error": "In our tests on over 100 crystals, our DFT code's and VASP's mean charges of an element differed by 0.01 e in the median, and by about 0.3 e at most, in perchlorates, where our DFT code's match a calculation with all the electrons."}, "notes": ["A Bader charge is not an oxidation state: in a salt it's usually smaller, and in an alloy it also counts how the atoms share the space.", "Our own script averages the atoms' charges, and gives any maximum of the density on a bond between two like atoms of a non-metal or metalloid to those atoms.", "Electrons between the atoms, as in an electride, count as an atom's unless the density has a maximum there.", "The values leave out spin–orbit coupling."], "values": {"mean_charges_e": {"Pd": -0.31, "Bi": 0.43, "Sb": 0.5}, "mean_basin_volumes_Å3": {"Pd": 17.6, "Bi": 24.4, "Sb": 20.6}}, "structure": {"cell": {"a": 10.348, "b": 6.011, "c": 6.565, "beta": 106.45}, "sites": [["Pd", "4i", 0.0553, 0, 0.3152], ["Pd", "8j", 0.1872, 0.2556, 0.6756], ["Bi", "4i", 0.4396, 0, 0.7163], ["Sb", "4i", 0.17, 0, -0.0001]], "relaxed_in": "r²SCAN", "starting_structure": "a calculated one from the Alexandria database"}, "ground_state": {"method": "r²SCAN", "program": "our DFT code", "energy_above_hull_meV_per_atom": 83, "magnetic_order": "none"}, "run_times": {"this_property": ["Our DFT code, r²SCAN single point with Bader charges (10 atoms, 480 k-points): 12 s on 16 vCPUs (AMD EPYC)."]}}